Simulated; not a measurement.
{"formula": "CuInS2", "space_group": "I-42d", "property": "sound speeds, the Debye temperature, and rough estimates of the thermal conductivity", "method": {"name": "Christoffel's equation for sound, starting from the crystal as relaxed in vdW-DF3-opt2", "program": "VASP 6.6.1", "run_in": "vdW-DF3-opt2", "by_quantity": ["Debye temperature, longitudinal speed of sound, transverse speed of sound: vdW-DF3-opt2, from the elastic constants"], "in_general": "The elastic constants, from strained cells in the ground state's own method, give the speeds and the Debye temperature. Cahill's model gives the conductivity of a glass, and Slack's formula a rough one for the crystal, with no scattering calculated and the anharmonicity guessed from Poisson's ratio. In our test on 51 measured crystals, with r²SCAN's elastic constants, Slack's was typically off by a factor of 2.6, either way. The ground state's own program gives the stresses. Our own scripts fit the elastic constants to them, and apply the published formulas."}, "structure": {"cell": {"a": 5.534, "c": 11.156}, "sites": [["Cu", "4a", 0, 0, 0], ["In", "4b", 0, 0, 0.5], ["S", "8d", 0.2192, 0.25, 0.125]], "relaxed_in": "vdW-DF3-opt2", "starting_structure": "a measured one from the Crystallography Open Database"}, "values": {"longitudinal_sound_speed_of_a_polycrystal_in_km/s": 4.66, "shear_sound_speed_of_a_polycrystal_in_km/s": 2.28, "Debye_mean_of_the_sound_speeds_in_km/s": 2.53, "highest_sound_speed_in_any_direction_in_km/s": 4.97, "lowest_sound_speed_in_any_direction_in_km/s": 1.73, "acoustic_impedance_of_a_polycrystal_in_MRayl": 22.0, "Debye_temperature_from_the_elastic_constants_in_K": 271, "least_lattice_thermal_conductivity_at_300_K_by_Cahill's_model_in_W/(m_K)": 0.62, "lattice_thermal_conductivity_at_300_K_by_Slack's_formula_in_W/(m_K)": null}, "notes_on_the_results": {"notes": ["Sound, from the elastic constants by VASP's vdW-DF3-opt2: in a polycrystal 4.66 km/s lengthwise and 2.28 in shear, from a bulk modulus of 69.6 GPa, a shear modulus of 24.4 GPa and a density of 4.71 g/cm³. Its acoustic impedance is 22.0 MRayl.", "The three waves' speeds in km/s are 4.32, 2.75 and 2.69 along a; 4.36, 2.75 and 2.75 along c. Over all directions they range from 1.73 to 4.97.", "Debye temperature: 271 K, from a mean speed of 2.53 km/s, which is over the single crystal's directions and weights the slowest waves most.", "Cahill's model gives 0.62 W/(m K) at 300 K for the conductivity that its lattice would have as a glass, which is roughly the least that it could have.", "In vdW-DF3-opt2 it is a metal, whose electrons carry and scatter heat, so Slack's estimate is left out."]}, "run_times": {"this_calculation": ["The learned potential PET-OMat, finite-difference Hessian to precondition DFT's relaxation, 4 runs (8 atoms): 13 to 14 s each on 4 vCPUs (AMD EPYC), summing to 53 s.", "VASP, vdW-DF3-opt2 relaxation in a fixed cell for the elastic constants, 4 runs (8 atoms, 12×12×12 k-mesh): from 11 min (3 steps) to 38 min (4 steps) on 16 vCPUs, summing to 95 min.", "Together these used 25 vCPU-hours."]}}